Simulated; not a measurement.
{"material": "amorphous SiO₂/largely crystalline HfO₂ with an oxide layer of Hg, at 3.6×10¹⁴ cations/cm²", "family": "thinner and thicker dipole layers between amorphous silica and largely crystalline hafnia", "design": {"dopant": "Hg", "codopant": null, "share": 50, "cations": 4}, "added_cations_1e14_per_cm2": {"Hg": 3.63}, "method": "Learned potentials made this structure. NEP89 quenched the two films, and PET-MAD relaxed them, and then, with every mass set to 25 u, melted the middle of the stack at 5000 K, held it at 3200 K for 4.5 ps, cooled it to 1400 K in 9 ps and then to 100 K, and relaxed it. r²SCAN at 500 eV (PAW, Γ point, dipole correction) then relaxed it for up to 12 steps, towards 0.12 eV/Å. Atoms tagged 0 stayed where the potentials put them, and those tagged 2 moved as one body. The undoped stacks' and crystalline oxides' values were calculated beforehand in the DFT code, with the same PAW files. A threshold shift is the vacuum step of a blank, which is the same stack with a layer of HfO₂, less this stack's. The blank's layer has as many cations as this one. What HSE06 adds to the blank is taken from a blank with eight. No cell was tested for whether bonds still join the silica to the hafnia.", "check_against_measurements": "At this dose the method failed its check. With La, Al and Y, mean shifts from the blank were 0.165 V off, where predicting no shift gives 0.166, though the three came out in the measured order. From the stack with no layer, which wasn't the check's zero, they were 0.05 V off. The measured values were interpolated or scaled from other doses, and the other elements and quantities are unchecked at this one. No measured shift was compared for Hg.", "limits": "There is no silicon channel, gate metal or fixed charge, and the layer was put at the interface by hand. The potentials have no explicit long-range electrostatics. PET-MAD's energies favour large dipoles more than r²SCAN's do, so it probably exaggerates differences between layers. The slab's free faces can set its gap. The melt's height is fixed by an assumed volume for each oxide, which the added thickness mostly repeats.", "note": "This is one small glass. Its step scatters from glass to glass by 0.6 to 1.2 V, depending on the layer, so only the mean of many is a prediction. A state's shares are as the DFT code divides it among the atoms, and another division would give other shares.", "zero_of_the_shifts": "The blank only adds HfO₂ to HfO₂, which should shift nothing, yet its vacuum step lies 0.21 ± 0.05 V from that of the stack with no layer, for an unknown cause. So the zero of these shifts is unsure by about that much, and those from the blank were mostly more negative than the measured ones.", "threshold_shift_of_all_cells_V": {"mean": -0.625, "standard_error": 0.087, "cells": 96, "mean_from_the_stack_with_no_layer": -0.365}, "r2SCAN": {"vacuum_step_hafnia_less_silica_eV": 0.772, "slab_gap_eV": 1.541, "highest_filled_state_shares": {"Si": 0.0, "O": 0.94, "Hf": 0.04, "Hg": 0.02}, "lowest_empty_state_shares": {"Si": 0.02, "O": 0.5, "Hf": 0.03, "Hg": 0.45}, "threshold_shift_V": -2.358, "largest_force_left_eV_per_angstrom": 1.85, "dopants": {"Hg": {"effective_coordination_number": 2.75, "oxygen_bond_angstrom": 2.156, "share_of_its_oxygens_on_Si": 0.17, "share_of_its_oxygens_on_Hf": 0.92}}, "Si_O_Si_bridges": 44, "oxygens_on_one_Si": 7, "O_O_bonds": 0}, "structure_from_the_learned_potentials": {"cell_angstrom": [10.5, 10.5, 28.0], "elements": "Si Si Si Si O Si O O O O O O O O Si O Si O O O O Si Si O Si O Si Si O Si O Si O O Si O O Si Si O Si O O O Si O Si O O O O O O O O Si O O O Si O O O O O O Si O O O Si O O O O Hf Hf Hf O O Hf O Hf O Hf O O Hf O O Hf Hf O O Hf Hf O O Hf Hf O O O O Hf O O Hf O Hf O O Hf O O O O O O O Hf O O O O Hf Hf O O O O O Hf Hf O O O O O O O O Hf Hf Hg O O Hg O Hg Hg O", "tags": "10110101010010101001100110010000001010010001110011011111001011010101111012222222211112211112212111111122111221212121221211121121221112221212222211111111", "positions_angstrom": [[5.232, 10.097, 11.959], [0.029, 0.477, 6.38], [5.359, 2.67, 12.276], [1.287, 1.181, 9.992], [0.359, 4.674, 5.741], [9.067, 2.411, 11.081], [9.82, 3.483, 7.763], [8.251, 1.214, 11.76], [0.684, 6.24, 7.95], [6.705, 9.496, 11.638], [0.181, 1.954, 5.728], [3.672, 9.9, 8.032], [0.123, 7.563, 10.116], [10.15, 7.222, 5.752], [4.595, 3.867, 9.684], [7.643, 7.976, 5.83], [10.346, 6.134, 9.334], [6.54, 6.491, 7.628], [8.519, 3.264, 5.46], [4.399, 10.11, 10.543], [2.789, 5.304, 16.279], [5.299, 6.483, 8.64], [2.772, 0.63, 7.431], [6.271, 3.576, 13.2], [8.198, 10.084, 11.703], [7.267, 3.893, 7.682], [9.726, 9.904, 8.901], [2.617, 3.12, 11.681], [4.418, 3.445, 8.131], [9.18, 8.419, 6.256], [9.658, 9.838, 5.58], [4.358, 3.107, 6.561], [4.987, 6.878, 5.549], [2.139, 1.494, 8.659], [0.132, 4.698, 11.977], [1.559, 10.446, 6.588], [4.454, 9.287, 13.076], [0.732, 6.16, 6.32], [6.57, 6.749, 6.039], [5.218, 7.984, 9.252], [3.713, 6.039, 6.212], [9.44, 8.628, 7.875], [3.912, 6.239, 7.816], [5.463, 2.901, 10.646], [4.017, 9.057, 9.384], [8.302, 3.959, 15.076], [8.556, 4.02, 8.637], [9.779, 0.637, 7.824], [5.52, 1.086, 12.524], [5.609, 5.437, 15.976], [2.232, 6.563, 5.819], [10.35, 1.82, 10.243], [5.336, 5.336, 9.775], [1.672, 8.923, 12.04], [8.219, 3.138, 9.92], [1.352, 8.527, 10.574], [7.074, 5.351, 5.389], [8.817, 5.601, 8.96], [9.502, 3.528, 12.141], [9.993, 3.36, 6.152], [0.357, 5.012, 10.38], [2.178, 1.588, 11.253], [3.708, 4.437, 5.864], [0.788, 10.014, 9.714], [3.584, 1.677, 6.472], [1.494, 3.955, 12.435], [7.146, 3.866, 6.058], [3.1, 3.908, 10.328], [2.679, 8.189, 9.722], [8.777, 9.808, 10.167], [9.698, 9.873, 14.388], [5.812, 2.971, 5.827], [9.429, 6.039, 16.59], [0.707, 6.606, 22.558], [7.71, 6.606, 22.551], [4.21, 10.487, 21.08], [5.959, 2.652, 22.181], [7.709, 10.489, 21.082], [5.959, 4.122, 20.788], [9.462, 6.65, 20.595], [9.458, 2.651, 22.188], [9.775, 0.966, 14.147], [3.906, 6.891, 16.108], [9.106, 1.514, 17.342], [9.376, 9.75, 17.832], [5.96, 6.65, 20.595], [9.46, 4.122, 20.797], [6.059, 5.377, 18.021], [9.012, 9.624, 15.856], [4.319, 5.107, 18.947], [2.512, 9.173, 13.996], [7.71, 5.237, 21.078], [7.705, 3.799, 22.608], [5.523, 7.38, 17.533], [0.71, 5.239, 21.084], [7.079, 1.55, 17.567], [4.482, 2.675, 15.541], [0.753, 2.898, 15.526], [2.425, 5.252, 18.216], [6.298, 3.634, 15.239], [0.575, 5.385, 18.955], [3.83, 3.045, 12.702], [2.456, 1.402, 20.598], [2.458, 9.375, 20.797], [9.366, 2.364, 15.456], [2.847, 7.256, 17.868], [2.809, 0.637, 14.421], [0.707, 10.489, 21.084], [5.961, 1.399, 20.598], [9.506, 6.647, 18.383], [2.456, 6.653, 20.6], [3.284, 7.175, 14.171], [4.209, 5.238, 21.079], [6.444, 3.43, 17.524], [4.211, 6.604, 22.554], [5.998, 10.363, 17.041], [9.458, 9.374, 20.792], [4.21, 3.797, 22.606], [4.149, 9.666, 18.938], [5.96, 9.371, 20.791], [6.049, 9.014, 18.511], [7.808, 5.485, 18.933], [8.112, 8.22, 18.324], [0.709, 1.356, 22.559], [2.402, 0.591, 17.093], [2.556, 2.182, 15.94], [2.459, 2.651, 22.184], [7.631, 0.041, 18.937], [7.708, 9.048, 22.608], [0.706, 9.049, 22.609], [2.351, 3.262, 17.773], [0.602, 10.452, 18.912], [2.348, 9.272, 17.96], [2.458, 7.901, 22.185], [4.21, 9.046, 22.608], [0.709, 3.799, 22.611], [8.931, 9.392, 12.962], [7.709, 1.356, 22.557], [7.164, 1.74, 15.595], [4.208, 1.355, 22.553], [2.459, 4.124, 20.795], [9.459, 1.402, 20.601], [5.96, 7.9, 22.181], [9.458, 7.9, 22.181], [9.882, 6.034, 14.705], [0.282, 8.277, 17.942], [0.599, 9.1, 14.488], [4.865, 0.3, 15.251], [3.13, 8.851, 16.01], [4.258, 6.28, 12.428], [0.932, 2.072, 18.679], [10.321, 6.037, 12.762]]}, "structure_after_r2SCAN": {"cell_angstrom": [10.5, 10.5, 28.0], "elements": "Si Si Si Si O Si O O O O O O O O Si O Si O O O O Si Si O Si O Si Si O Si O Si O O Si O O Si Si O Si O O O Si O Si O O O O O O O O Si O O O Si O O O O O O Si O O O Si O O O O Hf Hf Hf O O Hf O Hf O Hf O O Hf O O Hf Hf O O Hf Hf O O Hf Hf O O O O Hf O O Hf O Hf O O Hf O O O O O O O Hf O O O O Hf Hf O O O O O Hf Hf O O O O O O O O Hf Hf Hg O O Hg O Hg Hg O", "tags": "10110101010010101001100110010000001010010001110011011111001011010101111012222222211112211112212111111122111221212121221211121121221112221212222211111111", "positions_angstrom": [[5.257, 10.104, 11.926], [0.029, 0.477, 6.38], [5.297, 2.664, 12.215], [1.272, 1.169, 9.983], [0.359, 4.674, 5.741], [9.073, 2.383, 11.052], [9.82, 3.483, 7.763], [8.258, 1.19, 11.739], [0.684, 6.24, 7.95], [6.728, 9.509, 11.632], [0.181, 1.954, 5.728], [3.672, 9.9, 8.032], [0.143, 7.55, 10.092], [10.15, 7.222, 5.752], [4.553, 3.872, 9.677], [7.643, 7.976, 5.83], [10.349, 6.122, 9.329], [6.54, 6.491, 7.628], [8.519, 3.264, 5.46], [4.432, 10.151, 10.501], [3.066, 5.057, 16.249], [5.299, 6.483, 8.64], [2.772, 0.63, 7.431], [6.141, 3.765, 13.065], [8.229, 10.056, 11.693], [7.267, 3.893, 7.682], [9.726, 9.904, 8.901], [2.567, 3.136, 11.667], [4.418, 3.445, 8.131], [9.18, 8.419, 6.256], [9.658, 9.838, 5.58], [4.358, 3.107, 6.561], [4.987, 6.878, 5.549], [2.139, 1.494, 8.659], [0.102, 4.694, 11.947], [1.559, 10.446, 6.588], [4.536, 9.149, 12.949], [0.732, 6.16, 6.32], [6.57, 6.749, 6.039], [5.229, 7.983, 9.251], [3.713, 6.039, 6.212], [9.44, 8.628, 7.875], [3.912, 6.239, 7.816], [5.422, 2.851, 10.582], [4.033, 9.063, 9.383], [8.44, 3.814, 14.761], [8.556, 4.02, 8.637], [9.779, 0.637, 7.824], [5.54, 1.104, 12.511], [5.848, 5.326, 15.84], [2.232, 6.563, 5.819], [10.321, 1.79, 10.172], [5.298, 5.338, 9.786], [1.762, 8.868, 11.981], [8.211, 3.142, 9.92], [1.382, 8.504, 10.53], [7.074, 5.351, 5.389], [8.817, 5.601, 8.96], [9.537, 3.468, 12.124], [9.993, 3.36, 6.152], [0.346, 4.977, 10.347], [2.12, 1.603, 11.26], [3.708, 4.437, 5.864], [0.791, 9.999, 9.699], [3.584, 1.677, 6.472], [1.484, 4.011, 12.422], [7.146, 3.866, 6.058], [3.052, 3.908, 10.3], [2.701, 8.173, 9.672], [8.767, 9.784, 10.144], [9.861, 9.786, 14.274], [5.812, 2.971, 5.827], [9.344, 5.856, 16.508], [0.967, 6.503, 22.405], [7.971, 6.502, 22.398], [4.47, 10.384, 20.927], [6.219, 2.548, 22.028], [7.97, 10.385, 20.929], [6.22, 4.019, 20.635], [9.722, 6.547, 20.442], [9.719, 2.548, 22.034], [9.979, 0.863, 13.944], [4.098, 6.734, 16.137], [9.351, 1.531, 17.219], [9.648, 9.614, 17.755], [6.221, 6.546, 20.442], [9.72, 4.019, 20.644], [6.33, 5.278, 17.909], [9.215, 9.62, 15.772], [4.589, 4.951, 18.791], [2.679, 9.037, 13.922], [7.97, 5.133, 20.925], [7.966, 3.696, 22.455], [5.744, 7.256, 17.422], [0.97, 5.135, 20.93], [7.343, 1.438, 17.442], [4.636, 2.596, 15.417], [0.932, 2.68, 15.438], [2.657, 5.04, 18.176], [6.471, 3.49, 15.188], [0.774, 5.248, 18.8], [3.79, 3.031, 12.659], [2.716, 1.299, 20.445], [2.719, 9.272, 20.644], [9.533, 2.261, 15.243], [3.013, 7.078, 17.82], [3.031, 0.438, 14.363], [0.968, 10.386, 20.931], [6.222, 1.296, 20.445], [9.722, 6.517, 18.26], [2.716, 6.55, 20.447], [3.664, 6.938, 14.07], [4.47, 5.134, 20.926], [6.677, 3.322, 17.355], [4.471, 6.5, 22.401], [6.263, 10.223, 16.918], [9.719, 9.27, 20.639], [4.47, 3.693, 22.453], [4.406, 9.495, 18.788], [6.22, 9.268, 20.638], [6.312, 8.879, 18.421], [8.064, 5.319, 18.818], [8.35, 8.1, 18.241], [0.969, 1.253, 22.406], [2.757, 0.43, 16.998], [2.737, 2.156, 16.024], [2.72, 2.547, 22.031], [7.902, -0.055, 18.791], [7.968, 8.944, 22.455], [0.966, 8.945, 22.456], [2.323, 3.047, 17.802], [0.87, 10.305, 18.749], [2.536, 9.184, 17.916], [2.718, 7.798, 22.032], [4.47, 8.942, 22.455], [0.97, 3.696, 22.458], [9.003, 9.306, 12.892], [7.97, 1.253, 22.404], [7.38, 1.623, 15.48], [4.469, 1.251, 22.4], [2.72, 4.02, 20.642], [9.719, 1.299, 20.448], [6.22, 7.796, 22.028], [9.719, 7.797, 22.028], [9.765, 6.021, 14.62], [0.474, 8.091, 17.724], [0.734, 8.969, 14.354], [4.878, 0.122, 15.419], [3.174, 8.592, 15.89], [4.784, 5.486, 13.089], [0.713, 2.2, 18.828], [10.224, 6.041, 12.677]]}, "run_times": ["melt and quench of 2 cells with the learned potential PET-MAD, 64 runs (152 atoms): 1,968 to 5,319 s each on 4 vCPUs (AMD EPYC, Intel Xeon).", "r²SCAN relaxation, 122 runs (152 atoms): 125 to 1,780 s each on 16 vCPUs (AMD EPYC, Intel Xeon).", "HSE06 single point, 4 runs (152 atoms): 335 to 426 s each on 16 vCPUs (AMD EPYC)."]}